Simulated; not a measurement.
{"formula": "TiVZn6", "space_group": "P4/mmm", "property": "magnetic moments under pressure", "method": {"name": "r²SCAN, from cells of slightly less and more volume with the shape and atoms relaxed, at 0 K", "program": "dft", "known_error": "In our tests of r²SCAN on three strongly magnetic metals, the net moment's fall with pressure was within 12% of the measured one in two of them, but three times too small in YFe₂, and in 29 crystals whose d ln m/d ln V was 1 or more, another meta-GGA found no magnetic order in half, and typically differed by a factor of two in the rest."}, "notes": ["The remaining notes are on the crystal's structure and ground state.", "r²SCAN can give a metal moments that are too large, or that the real one lacks, and can choose the wrong order."], "caution": "The crystal's structure or ground state is in some doubt; see the notes after the results.", "structure": {"cell": {"a": 3.855, "c": 7.673}, "sites": [["Ti", "1a", 0, 0, 0], ["V", "1b", 0, 0, 0.5], ["Zn", "1c", 0.5, 0.5, 0], ["Zn", "1d", 0.5, 0.5, 0.5], ["Zn", "4i", 0, 0.5, 0.2526]], "relaxed_in": "r²SCAN", "starting_structure": "a calculated one from the Alexandria database"}, "values": {"log_moment_slope_with_log_volume": 3.03, "hydrostatic_bulk_modulus_GPa": 107}, "ground_state": {"method": "r²SCAN", "program": "dft", "energy_above_hull_meV_per_atom": 0, "magnetic_order": "antiferromagnetic"}, "notes_on_the_results": {"notes": ["With 2% less and more volume (steps of 0.02 in ln V), and the shape and atoms relaxed, in the same magnetic order, the pressure changes by +2.23 and −2.04 GPa, which is a bulk modulus of 107 GPa. Each 1% of volume changes a by 0.37% and c by 0.25%.", "The integral of the spin density's size, which is 0.34 μB per atom, changes by −6.40% when squeezed and by +5.74% when stretched, so d ln m/d ln V is 3.03.", "The remaining notes are on the crystal's structure and ground state.", "In its magnetic order, a distortion strains the crystal by up to 1.0%, which is averaged out in the structure that is given."]}, "run_times": {"this_property": ["r²SCAN relaxation in a fixed cell, 8 runs (32 atoms, 200 k-points, spin-polarised): from 73 s (1 step) to 4.8 min (3 steps) on 16 vCPUs (AMD EPYC), summing to 20 min."]}}